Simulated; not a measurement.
{"formula": "YScF6", "space_group": "Fm-3m", "property": "phonon spectrum", "method": {"name": "harmonic phonons by finite displacements in r²SCAN", "program": "The DFT code for the forces and phonopy 4.13 for the interpolation, with our own scripts for the force constants and sums", "known_error": "In our tests of r²SCAN on insulators without moments, the highest optical frequency at Γ, without any longitudinal shift, was typically 1.3% from the measured one (91 crystals) and the entropy at 298 K 1.2% (62), with nine in ten within about 6 and 4%, but one soft polar mode was 30% too low."}, "notes": ["The force constants are from frozen waves at 8 distinct wavevectors, on a superlattice that is at least 23 Å across.", "The LO–TO splitting is from Born charges and ε∞ found by perturbation theory with r²SCAN.", "The optical frequencies at Γ are without the shift of the longitudinal modes.", "The sums over the modes are given whether or not the crystal survives to each temperature, and leave out anharmonicity and thermal expansion.", "An instability between the calculated wavevectors could be missed, as could a weak one to a uniform strain.", "The Debye temperature is that of a Debye spectrum with the same mean frequency, and can lie far from the usual one, which rests on the sound waves.", "The dispersion's lines are in the reciprocal axes of the conventional cell, and run from Γ up to the wave that doubles the primitive cell. A point with * is interpolated, which is least sure for the lowest branches, and can make a real mode imaginary. At ζ = 0 the longitudinal modes have their shift for that direction.", "The remaining notes are on the crystal's structure and ground state.", "The gap of a halide in r²SCAN is typically 25 to 35% too narrow, by our tests."], "caution": "Some of these results are doubtful; see the notes after them.", "values": {"has_imaginary_modes": null, "highest_frequency_cm-1": 631, "optical_frequencies_at_gamma_cm-1": [11, 11, 11, 118, 118, 118, 168, 168, 168, 223, 223, 223, 328, 328, 328, 458, 458, 458, 460, 460, 618], "highest_longitudinal_frequency_at_gamma_cm-1": 626, "frequencies_at_zone_boundary_cm-1": {"X": [13, 46, 46, 84, 125, 127, 127, 139, 139, 150, 150, 158, 174, 174, 229, 344, 344, 373, 459, 459, 460, 464, 562, 597], "L": [67, 77, 77, 98, 103, 103, 164, 164, 168, 174, 179, 179, 207, 207, 249, 285, 285, 312, 447, 447, 476, 476, 607, 631]}, "dispersion_cm-1": {"(ζ, 0, 0)": {"ζ = 0": [0, 0, 0, 11, 11, 11, 118, 118, 118, 168, 168, 222, 223, 223, 223, 328, 328, 328, 458, 458, 459, 459, 618, 626], "ζ = 1/4*": [11, 21, 21, 37, 37, 84, 119, 121, 121, 167, 167, 217, 217, 224, 229, 309, 330, 330, 459, 459, 459, 460, 614, 625], "ζ = 1/2": [12, 36, 36, 72, 72, 121, 128, 128, 135, 163, 163, 203, 203, 210, 226, 308, 336, 336, 458, 459, 459, 460, 604, 613], "ζ = 3/4*": [13, 44, 44, 105, 105, 124, 135, 138, 138, 154, 156, 156, 184, 184, 228, 341, 341, 353, 459, 459, 460, 460, 578, 602], "ζ = 1": [13, 46, 46, 84, 125, 127, 127, 139, 139, 150, 150, 158, 174, 174, 229, 344, 344, 373, 459, 459, 460, 464, 562, 597]}, "(ζ, ζ, 0)": {"ζ = 0": [0, 0, 0, 11, 11, 11, 118, 118, 118, 168, 168, 222, 223, 223, 223, 328, 328, 328, 458, 458, 459, 459, 618, 626], "ζ = 1/4*": [31, 33, 42, 49, 79, 90, 114, 123, 129, 166, 179, 210, 217, 219, 232, 308, 314, 334, 448, 460, 460, 470, 613, 627], "ζ = 1/2": [57, 64, 74, 79, 101, 124, 129, 134, 160, 166, 179, 196, 201, 208, 230, 285, 307, 348, 447, 460, 460, 476, 604, 617], "ζ = 3/4*": [48, 76, 89, 96, 107, 112, 136, 138, 140, 155, 158, 176, 182, 189, 217, 322, 333, 366, 449, 459, 462, 472, 585, 600], "ζ = 1": [13, 46, 46, 84, 125, 127, 127, 139, 139, 150, 150, 158, 174, 174, 229, 344, 344, 373, 459, 459, 460, 464, 562, 597]}, "(ζ, ζ, ζ)": {"ζ = 0": [0, 0, 0, 11, 11, 11, 118, 118, 118, 168, 168, 222, 223, 223, 223, 328, 328, 328, 458, 458, 459, 459, 618, 626], "ζ = 1/8*": [24, 29, 29, 44, 44, 52, 116, 121, 121, 170, 170, 218, 220, 220, 227, 323, 323, 326, 453, 453, 465, 465, 615, 627], "ζ = 1/4": [43, 52, 52, 81, 81, 99, 110, 130, 130, 179, 179, 210, 212, 212, 235, 310, 310, 320, 449, 449, 471, 471, 612, 629], "ζ = 3/8*": [59, 70, 70, 100, 100, 103, 139, 147, 147, 187, 187, 195, 204, 204, 245, 294, 294, 315, 447, 447, 474, 474, 609, 631], "ζ = 1/2": [67, 77, 77, 98, 103, 103, 164, 164, 168, 174, 179, 179, 207, 207, 249, 285, 285, 312, 447, 447, 476, 476, 607, 631]}}, "density_of_states": {"bin_width_cm-1": 40, "percent_of_modes": [2, 10, 13, 15, 14, 9, 0, 5, 7, 1, 0, 17, 0, 0, 2, 6]}, "mean_frequency_cm-1": 253, "mean_frequency_by_element_cm-1": {"Y": 204, "Sc": 322, "F": 249}, "debye_temperature_of_the_mean_frequency_K": 485, "widest_gap_cm-1": 86, "branch_groups": [{"branches": 15, "range_cm-1": [0, 249], "kinetic_energy_percent": {"F": 81, "Y": 15}}, {"branches": 3, "range_cm-1": [284, 373], "kinetic_energy_percent": {"Sc": 52, "F": 26, "Y": 22}}, {"branches": 4, "range_cm-1": [447, 476], "kinetic_energy_percent": {"F": 84, "Sc": 14}}, {"branches": 2, "range_cm-1": [562, 631], "kinetic_energy_percent": {"F": 88}}], "zero_point_energy_meV_per_atom": 47.0, "vibrational_free_energy_meV_per_atom": {"50 K": 46, "100 K": 43, "200 K": 28, "298 K": 3, "600 K": -113, "1000 K": -324}, "vibrational_entropy_J_per_K_mol_atoms": {"50 K": 3.2, "100 K": 9.4, "200 K": 20.2, "298 K": 28.2, "600 K": 44.2, "1000 K": 56.6}, "isochoric_heat_capacity_J_per_K_mol_atoms": {"50 K": 5.9, "100 K": 12.2, "200 K": 18.6, "298 K": 21.4, "600 K": 23.9, "1000 K": 24.6}, "isochoric_specific_heat_at_298_K_J_per_g_K": 0.69, "mean_on_site_force_constant_N_per_m": {"Y": 284, "Sc": 325, "F": 105}, "rms_displacement_along_one_axis_at_298_K_Å": null, "rms_displacement_along_one_axis_at_0_K_Å": null}, "structure": {"cell": {"a": 8.383}, "sites": [["Y", "4a", 0, 0, 0], ["Sc", "4b", 0.5, 0.5, 0.5], ["F", "24e", 0.2594, 0, 0]], "relaxed_in": "r²SCAN", "starting_structure": "a calculated one from the Alexandria database"}, "ground_state": {"method": "r²SCAN", "program": "dft", "energy_above_hull_meV_per_atom": 53, "magnetic_order": "none"}, "notes_on_the_results": {"notes": ["The mode of 11 cm⁻¹ at Γ is within the calculation's noise of zero, and so might be imaginary.", "The zone's boundary is listed only where a wave doubles the cell. The softest mode there has 100% of its kinetic energy on F, and moves the atoms mostly across the wavevector. F moves furthest.", "A mode at Γ or on the zone's boundary is too soft, beside the calculation's noise, to be sure of its frequency or that it's real, so the displacements are unsettled and may be far off, and the sums at 50 to 200 K are less sure than the rest."]}, "run_times": {"this_property": ["r²SCAN single point, 12 runs: from 5 s (8 atoms, 4×4×4 k-mesh) to 19 s (16 atoms, 32 k-points) on 4 vCPUs (AMD EPYC), summing to 2.8 min.", "r²SCAN single point, 20 runs (32 atoms, 16 k-points): 7 to 17 s each on 16 vCPUs, summing to 4.3 min.", "r²SCAN DFPT permittivity and Born charges with their ground state (8 atoms, 4×4×4 k-mesh, further k-points of its own for the field's response): 10 s on 4 vCPUs (AMD EPYC).", "phonopy, phonon spectrum and thermal properties from given force constants (8 atoms): 2 s on 4 vCPUs (AMD EPYC).", "phonopy, phonon density of states from given force constants (8 atoms): 3 s on 4 vCPUs (AMD EPYC).", "phonopy, phonon dispersion from given force constants (8 atoms): 1 s on 4 vCPUs (AMD EPYC).", "Together these used 82 vCPU-minutes."]}}